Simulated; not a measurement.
{"guest": "Cl", "face": "NiSi(111)", "about": "Cl on the face and between the atoms under it. That bears on whether it gathers at the face of a growing film of NiSi, or is buried in it. The face was cut from the crystal with a = 5.16, b = 3.36, c = 5.60 Å, with Ni and Si outermost.", "coverage": "1 Cl atom in the cell, or 1.3 on each nm²", "method": "Plane-wave PAW DFT in VASP 6.6.1, with its usual datasets at 450 eV. rev-vdW-DF2 made the structures, from the proposals of the learned potential PET-MAD. RPBE, BEEF-vdW and r²SCAN+rVV10 are single points on those, with all lengths scaled to each one's own lattice. The face is an ideal one, in a small cell with no other defect, and energies are electronic unless they say otherwise. The slab is Ni36Si40, 10.7 Å thick with its lowest 26 atoms held, in a cell of 0.77 nm² by 24.3 Å. Its k-mesh is 2×3 shifted for structures and 4×5 shifted for energies, which are extrapolated from a Gaussian smearing of 0.2 eV, and have a dipole correction. The slab's runs have no spin, and each state was tested for a magnet from one start in rev-vdW-DF2. As the clean slab relaxed, an atom moved by 0.33 Å from the ideal cut. Against rev-vdW-DF2's, lengths are +1.0% in RPBE, +0.5% in BEEF-vdW, -0.8% in r²SCAN+rVV10. A depth is measured from the surface that a ball of radius 4 Å traces as it rolls over the film's nuclei. An atom is on the face where that is negative, shallow down to 2.15 Å, and deep from there to 4.3 Å.", "search": "PET-MAD relaxed 224 starts of the atom, on the face and under it, and found 12 minima that leave the other atoms on their sites. DFT relaxed the lowest few of each zone. A zone's state is the lowest that ended there. Any structure in which whole planes of the film had slid was set aside, even if lower, since these values are for the unfaulted film. PET-MAD then tried 96 bands between near minima, and 48 pushes of the atom. A top is the highest saddle that DFT converged on the lowest route that was found between two states, and was followed down on both sides. A route may begin at any site on the face whose depth is less than −0.8 Å, since moves along the face are taken to be easier. A lower state or route may exist, and a hop this near the face needn't have the bulk's barrier. Last, as a test, each buried state with a film atom over 0.6 Å off its clean site was shaken at random, by about 0.08 Å an atom, and relaxed again. One such shake can miss an unstable state.", "known_errors": ["Our check against measurements, mostly quoted ones, had only lone atoms in pure metals, with no halogen and only two on a lattice site. It added the interstitials' zero-point energies. For the deepest H's energy against the enthalpy of solution in the bulk, in 14 cases (H), rev-vdW-DF2 was off by a mean 0.11 eV (24% of their mean size), and by 21% in the changes between them, which met our mark. The first figure is 42% in RPBE, 52% in BEEF-vdW and 23% in r²SCAN+rVV10. For the face's state against the deepest, beside the enthalpy of segregation, in 15 cases (C, S, Si and H), rev-vdW-DF2 was off by a mean 0.29 eV (23% of their mean size), and by 56% in the changes between them, which missed our mark. The first figure is 25% in RPBE, 25% in BEEF-vdW and 30% in r²SCAN+rVV10. Those on a lattice site were off by 0.70 eV (50%) and 0.75 eV (79%), against measurements that we had marked beforehand as weak.", "For the barriers against measured ones, most of which are of diffusion in the bulk and were set beside the inner hop's, in 15 cases (C, H, N and O), rev-vdW-DF2 was off by a mean 0.24 eV (18% of their mean size), and by 34% in the changes between them, which missed our mark. The first figure is 17% in RPBE, 19% in BEEF-vdW and 19% in r²SCAN+rVV10.", "In random samples, the differences between a case's states and tops moved by a mean 0.01 eV (1% of their mean size) and at most 0.10 eV, in 174 cases, with two more k-points each way in rev-vdW-DF2. Lone atoms' formation energies then moved by a mean 0.01 eV (1% of their mean size) and at most 0.14 eV, in 171 cases. The Bader charges' grid wasn't tested.", "Our DFT code, a second code with its own datasets, differed on the energies between states and tops by a mean 0.02 eV (1% of their mean size) and at most 0.14 eV, in 122 cases, and in r²SCAN+rVV10 by a mean 0.02 eV (1% of their mean size) and at most 0.15 eV, in 122 cases. It didn't repeat the formation energies.", "On lattice sites, a larger slab moved those differences in rev-vdW-DF2 by a mean 0.11 eV (13% of their mean size) and at most 0.53 eV, in 18 cases, and the formation energies by a mean 0.09 eV (5% of their mean size) and at most 0.59 eV, in 20 cases.", "Between the atoms, a larger slab moved those differences in rev-vdW-DF2 by a mean 0.08 eV (4% of their mean size) and at most 0.37 eV, in 9 cases, and the formation energies by a mean 0.05 eV (4% of their mean size) and at most 0.20 eV, in 9 cases.", "With three times the starts, on the same potential, 1 of 119 states and 1 of 15 tops were new or over 0.05 eV lower."], "states": {"on the face": {"formation_energy_eV": {"from": "HCl less ½ H2, in the gas", "rev-vdW-DF2": -1.58, "RPBE": -1.25, "BEEF-vdW": -1.52, "r²SCAN+rVV10": -1.72, "range": "0.47 eV, 31% of their mean size", "signs": "agree"}, "in_rev-vdW-DF2": {"depth_Å": -2.09, "height_over_the_clean_face's_outermost_atoms_Å": 2.05, "nearest_neighbours_Å": {"Si": [2.09]}, "bader_charge_e": -0.72, "largest_move_of_a_film_atom_Å": 0.07, "strain_energy_of_the_film_without_its_guests_on_the_structures_mesh_eV": 0.05, "wavenumbers_cm-1": "74 84 329", "it_and_its_neighbours_Å": "Cl 0.00 0.00 2.05; Si -0.22 -0.46 0.02"}}, "shallow": "No minimum was found that leaves the other atoms on their sites. DFT's starts there ended 2 with one of the film's atoms moved by over 1.5 Å. The lowest structure at that depth, with one of the film's atoms moved by over 1.5 Å, lies +4.59 eV from the state on the face, in rev-vdW-DF2 on the structures' mesh.", "deep": {"formation_energy_eV": {"from": "HCl less ½ H2, in the gas", "rev-vdW-DF2": 5.28, "RPBE": 5.68, "BEEF-vdW": 5.43, "r²SCAN+rVV10": 5.68, "range": "0.40 eV, 7% of their mean size", "signs": "agree"}, "energy_over_that_on_the_face_eV": {"rev-vdW-DF2": 6.86, "RPBE": 6.93, "BEEF-vdW": 6.95, "r²SCAN+rVV10": 7.4, "range": "0.54 eV, 8% of their mean size", "signs": "agree"}, "in_rev-vdW-DF2": {"depth_Å": 2.48, "height_over_the_clean_face's_outermost_atoms_Å": -2.25, "nearest_neighbours_Å": {"Ni": [2.08, 2.2], "Si": [2.37, 2.46]}, "bader_charge_e": -0.67, "largest_move_of_a_film_atom_Å": 1.25, "strain_energy_of_the_film_without_its_guests_on_the_structures_mesh_eV": 5.16, "wavenumbers_cm-1": "127 216 339", "it_and_its_neighbours_Å": "Cl 0.00 0.00 -2.25; Ni -0.71 -1.59 -3.39; Ni 0.37 1.00 -4.17; Si -1.56 1.76 -1.92; Si 2.29 -0.84 -1.90"}}}, "barriers": {"rates": "By transition-state theory for one atom, at kT/h over the highest in free energy of the top and the two states, with no tunnelling or count of equivalent paths. Only that atom vibrates, harmonically and as in rev-vdW-DF2, with modes under 50 cm⁻¹ raised to that. At a top it has the two modes across its own motion.", "°C": [200, 300, 400], "from the face to the deep state": {"route": "PET-MAD's route has 3 saddles, of which DFT tried the highest 2. DFT tried the tops of 3 routes.", "inward": {"barrier_eV": {"rev-vdW-DF2": 6.88, "RPBE": 6.95, "BEEF-vdW": 6.95, "r²SCAN+rVV10": 7.42, "range": "0.54 eV, 8% of their mean size"}, "rev-vdW-DF2_zero_point_change_to_the_top_eV": 0.0, "rev-vdW-DF2_prefactor_at_300_°C_per_s": "9.0e+11", "log10_rate_constant_per_s": {"rev-vdW-DF2": [-61.4, -48.6, -39.6], "RPBE": [-62.1, -49.2, -40.1], "BEEF-vdW": [-62.1, -49.2, -40.1], "r²SCAN+rVV10": [-67.1, -53.3, -43.6], "range": [5.7, 4.7, 4.0]}}, "outward": {"barrier_eV": {"rev-vdW-DF2": 0.02, "RPBE": 0.02, "BEEF-vdW": 0.0, "r²SCAN+rVV10": 0.02, "range": "0.02 eV, of values near zero"}, "rev-vdW-DF2_zero_point_change_to_the_top_eV": -0.01, "rev-vdW-DF2_prefactor_at_300_°C_per_s": "3.3e+12", "log10_rate_constant_per_s": {"rev-vdW-DF2": [12.4, 12.4, 12.4], "RPBE": [12.4, 12.4, 12.4], "BEEF-vdW": [12.5, 12.5, 12.6], "r²SCAN+rVV10": [12.4, 12.4, 12.4], "range": [0.1, 0.1, 0.2]}}, "top_in_rev-vdW-DF2": {"depth_Å": 2.41, "height_over_the_clean_face's_outermost_atoms_Å": -2.28, "nearest_neighbours_Å": {"Ni": [2.08, 2.19], "Si": [2.35]}, "bader_charge_e": -0.66, "largest_move_of_a_film_atom_Å": 1.31, "strain_energy_of_the_film_without_its_guests_on_the_structures_mesh_eV": 5.07, "wavenumbers_cm-1": "223 327", "it_and_its_neighbours_Å": "Cl 0.00 0.00 -2.28; Ni -0.85 -1.54 -3.39; Ni 0.25 1.09 -4.17; Si -1.58 1.72 -2.01"}, "minima_on_its_two_sides_in_rev-vdW-DF2": {"outer": {"is": "with one of the film's atoms moved by over 1.5 Å", "depth_Å": 2.53, "eV_against_the_top_on_the_structures_mesh": -0.65}, "inner": {"is": "deep", "depth_Å": 2.46, "eV_against_the_top_on_the_structures_mesh": -0.01}}}}, "doubts": ["Some of these results are doubtful; see the notes after them."], "notes_on_the_results": {"doubts": ["The deep state has a whole plane of the film shifted sideways by 0.4 Å, so its energy may depend on the slab's size.", "The deep state isn't the lowest that was found. A structure with one of the film's atoms moved by over 1.5 Å lies 2.94 eV lower, in rev-vdW-DF2 on the structures' mesh, and such structures weren't sought for themselves.", "The top before the deep state has a whole plane of the film shifted sideways by 0.4 Å, so its energy may depend on the slab's size.", "The top before the deep state is mainly a motion of other atoms than the one that goes in, so its prefactors are rough."]}, "run_times": ["rev-vdW-DF2 single points on a crystal at several volumes in VASP (8 atoms): 1,259 s on 16 vCPUs (AMD EPYC).", "RPBE single points on a crystal at several volumes in VASP (8 atoms): 200 s on 16 vCPUs (AMD EPYC).", "BEEF-vdW single points on a crystal at several volumes in VASP (8 atoms): 592 s on 16 vCPUs (AMD EPYC).", "r²SCAN+rVV10 single points on a crystal at several volumes in VASP (8 atoms): 719 s on 16 vCPUs (AMD EPYC).", "a search with the learned potential PET-MAD, 5 runs (76 to 77 atoms): 31 to 10,477 s each on 16 vCPUs (AMD EPYC).", "rev-vdW-DF2 relaxation of a slab in VASP, with the learned potential PET-MAD choosing the steps, 12 runs (76 to 77 atoms): 542 to 4,843 s each on 16 vCPUs (AMD EPYC, Intel Xeon).", "rev-vdW-DF2 single point on a slab in VASP, with Bader's charges by critic2, 4 runs (76 to 77 atoms): 806 to 1,064 s each on 16 vCPUs (AMD EPYC).", "RPBE, BEEF-vdW and r²SCAN+rVV10 single points on a slab in VASP, 4 runs (76 to 77 atoms): 3,671 to 5,731 s each on 16 vCPUs (AMD EPYC).", "rev-vdW-DF2 test for spin in VASP (76 atoms): 4,757 s on 16 vCPUs (AMD EPYC).", "rev-vdW-DF2 test for spin, force constants of a guest, and single point without it in VASP, 3 runs (77 atoms): 1,430 to 8,361 s each on 16 vCPUs (AMD EPYC, Intel Xeon).", "rev-vdW-DF2 search for a saddle in VASP, with the learned potential PET-MAD choosing the steps, 4 runs (77 atoms): 1,057 to 2,470 s each on 16 vCPUs (AMD EPYC, Intel Xeon).", "rev-vdW-DF2 relaxations from a saddle's two sides in VASP, with the learned potential PET-MAD choosing the steps (77 atoms): 9,455 s on 16 vCPUs (AMD EPYC).", "rev-vdW-DF2 band between two minima in VASP, with the learned potential PET-MAD choosing the steps (77 atoms): 4,251 s on 32 vCPUs (Intel Xeon).", "rev-vdW-DF2 relaxation of a molecule, and its single points in four functionals, in VASP, 2 runs (2 atoms): 132 to 182 s each on 16 vCPUs (AMD EPYC)."]}